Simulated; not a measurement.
{"formula": "Li2TcGaH6", "space_group": "Cm", "property": "spin–orbit splittings at the band edges", "method": {"name": "r²SCAN with spin–orbit coupling", "program": "dft", "known_error": "In our tests on 11 semiconductors with no atom heavier than tellurium, r²SCAN's split-off energies were typically 5% under the measured ones (in Carrier and Wei, arXiv:cond-mat/0403409), while its gaps are usually too narrow, and its spin splittings have had only one test against measurement (Sakano et al., arXiv:1205.3005)."}, "notes": ["The bands, and so the gap, were made self-consistent with spin–orbit coupling, with no atom moved.", "Coordinates of k are in the reciprocal axes of the conventional cell.", "The remaining notes are on the crystal's structure and ground state.", "The gap in r²SCAN is typically 20 to 30% too narrow, by our tests."], "structure": {"cell": {"a": 5.083, "b": 8.958, "c": 4.802, "beta": 102.43}, "sites": [["Li", "4b", 0, 0.1679, 0], ["Tc", "2a", 0.4717, 0, 0.9517], ["Ga", "2a", 0.4137, 0, 0.4367], ["H", "2a", 0.1408, 0, 0.8305], ["H", "2a", 0.7221, 0, 0.7624], ["H", "4b", 0.1839, 0.3793, 0.1787], ["H", "4b", 0.3787, 0.1651, 0.7865]], "relaxed_in": "r²SCAN", "starting_structure": "a calculated one from the Alexandria database"}, "values": {"r²SCAN_gap_without_the_coupling_eV": 2.51, "r²SCAN_gap_with_the_coupling_eV": 2.51, "valence_top_at": "near k = (0.08, 1, 0)", "conduction_bottom_at": "near k = (0.47, 0.49, −0.46)", "valence_spin_splitting_meV": 10, "valence_spin_splitting_coefficient_α_eV_Å": 0.06, "conduction_spin_splitting_meV": 10, "conduction_spin_splitting_coefficient_α_eV_Å": 0.11}, "ground_state": {"method": "r²SCAN", "program": "dft", "energy_above_hull_meV_per_atom": 38, "magnetic_order": "none"}, "notes_on_the_results": {"notes": ["Without the coupling, neither edge is a threefold level that lies clear of the other bands, so no split-off energy is given.", "Spins at the valence edge: the band's two branches lie 9.9 meV apart. The edge lies 0.105 Å⁻¹ from the zone-boundary point k = (0, 1, 0), where time reversal makes them meet, and 2.5 meV higher than the band there. Near that point they part by 2αk, with a linear coefficient α of 0.06 eV Å across [2 0 −3] and next to nothing along it. The spins mix Rashba's pattern with Dresselhaus's. Their component along any one axis makes up at most 51% of their squared length, with each direction of k weighted by its splitting squared. Rashba's pattern makes up 70% of the spins' squared length, with the same weights.", "Spins at the conduction edge: the band's two branches lie 10 meV apart. The edge lies 0.056 Å⁻¹ from the zone-boundary point k = (0.5, 0.5, −0.5), where time reversal makes them meet, and 2.6 meV lower than the band there. Near that point they part by 2αk, with a linear coefficient α of 0.11 eV Å roughly along [1 1 −3], 0.06 roughly along [2 1 2], and next to nothing at right angles to both. The spins mix Rashba's pattern with Dresselhaus's. Their component along any one axis makes up at most 79% of their squared length, with each direction of k weighted by its splitting squared. Rashba's pattern makes up 18% of the spins' squared length, with the same weights.", "The remaining notes are on the crystal's structure and ground state.", "The crystal's relaxation began in space group P1 with 10 atoms in the primitive cell, and ended within 0.03 Å of the higher symmetry of space group Cm."]}, "run_times": {"this_property": ["r²SCAN+SOC single point with band energies (10 atoms, 120 k-points, with a search for the band edges over many further k-points): 25 s on 16 vCPUs (Intel Xeon)."]}}